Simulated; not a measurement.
{"step": "CH3NHCHCH2* → CH3NHCCH2* + H*", "face": "Ru(0001)", "about": "Part of a network of reactions for the thermal atomic layer deposition of Ru on itself. The slab was cut from the crystal at rev-vdW-DF2's lattice (a = 2.711, c = 4.276 Å), and is 6.4 Å thick, with its lowest 50% of atoms held. In rev-vdW-DF2's tests of this slab with Cl, CO and an adatom, a finer k-mesh than the energies' moved an energy of adsorption by up to 0.01 eV (0.5%), a wider cell (where the site was the same) by 0.01 eV (0.6%), and more held layers by 0.07 eV (3.3%), where the percentages are of those energies' mean size.", "method": "Plane-wave PAW DFT in our DFT code. rev-vdW-DF2 made the structures and vibrations, from starts that learned potentials proposed, and r²SCAN+rVV10, optB88-vdW and RPBE are single points on those structures. optB88-vdW is close kin to rev-vdW-DF2, so their agreement shows little, and RPBE has no dispersion, so it binds large fragments too weakly. A star marks what is adsorbed. Each fragment is alone in its cell on a clean face, where a film that grows is crowded and rough. Energies are electronic, with no zero-point energy unless they say so. The slab is Ru64, with its lowest 32 atoms held, in a cell of 1.02 nm² by 25 Å, with a dipole correction. Its k-mesh is 2×2 shifted for structures and 3×3 shifted for energies, which are extrapolated from a Gaussian smearing of 0.2 eV. Each energy had a search for lower electronic states. rev-vdW-DF2's also tested for a magnet, and the other methods have spin only where it found one. Wavenumbers are with the slab held still, so by the reduced mass the stretch of a bond to one of its atoms is too low, by up to about half where that atom is much the lighter. Reactants and products are each at their lowest found, and apart, from runs that aren't among those timed here. Free molecules and solids were relaxed in rev-vdW-DF2 too, in cells and meshes of their own, and each method has one cutoff for them and the slab. Atoms count as bonded within 1.22 times the sum of their covalent radii plus 0.1 Å, and hollows of different stacking aren't told apart.", "search": "The learned potential PET-MAD began 18 scans and 40 guesses with the bonds half made, and refined the lowest, which it also tried at 24 other places. Another learned potential climbed from 32 copies of the lowest tops. DFT tried 2 of the lowest paths, and a lower one may exist. Moves between sites and conformers are taken to be faster than the step. One calculator jumped between all these structures, which is the likely cause of any warning on its trajectory's energy.", "known_errors": ["Against 15 barriers of small molecules on Ru, Rh, Ir and NiAl, derived from measurements (three are those of functionals that match molecular beams, one of them RPBE), the mean absolute error was 0.41 eV (46% of the mean size) in rev-vdW-DF2, 0.50 (55%) in r²SCAN+rVV10, 0.35 (39%) in optB88-vdW and 0.16 (18%) in RPBE. On average rev-vdW-DF2 put the 7 from the gas 0.56 eV (77%) too low, the 5 splittings on the surface 0.29 eV (31%) too low and the 3 recombinations 0.28 eV (22%) too high. In rev-vdW-DF2, 29 differences between them of over 0.2 eV (0.87 on average) were 58% off, and 86% had the right sign. So rev-vdW-DF2 missed our pass mark (0.2 eV and 25%, with differences under 50% off and 85% right in sign). RPBE met it. Trends between faces are barely tested. No measured case had a halogen, a precursor or a large ligand, or was on Mo or a silicide.", "A random 162 steps were searched again on PET-MAD alone, about three times as hard and from another seed. In rev-vdW-DF2 its top was over 0.1 eV lower (about 14% of a typical barrier) in 24, and that much higher in 11. Only 10 of the lower ones were converged saddles that lead to the products, and those were at most 0.5 eV lower.", "As a test of the program alone, VASP made r²SCAN+rVV10 single points on the same structures for 1099 steps of smaller fragments without spin. Its barriers differed from our DFT code's by a mean 0.004 eV (0.6% of their mean size), and by at most 0.03."], "outcome": "The top is a saddle that was converged on DFT's forces, with a negative curvature along its mode. DFT relaxations from its two sides gave the structures before and after it. Those could stop at 0.05 eV/Å, so either may be a shelf and no true minimum.", "top_above_the_reactants_eV": {"rev-vdW-DF2": 0.33, "r²SCAN+rVV10": 0.33, "optB88-vdW": 0.36, "RPBE": 0.35, "range": "0.03 eV, 9% of their mean size (0.03 eV without RPBE)"}, "top_above_the_free_molecule_eV": {"rev-vdW-DF2": -1.77, "r²SCAN+rVV10": -2.1, "optB88-vdW": -1.61, "RPBE": -0.36, "range": "1.74 eV, 119% of their mean size (0.49 eV without RPBE)", "signs": "agree"}, "reaction_energy_eV": {"rev-vdW-DF2": -0.31, "r²SCAN+rVV10": -0.36, "optB88-vdW": -0.28, "RPBE": -0.28, "range": "0.08 eV, 26% of their mean size (0.08 eV without RPBE)", "signs": "agree"}, "rates": {"about": "By transition-state theory, at kT/h over the highest in free energy of the top and the two sides, with no tunnelling, diffusion or count of equivalent paths. Where two fragments meet, a constant is per site, and is to be multiplied by both coverages. The adsorbate's atoms vibrate harmonically on a rigid slab, with imaginary modes and those under 50 cm⁻¹ raised to that, which understates the entropy of what is loosely bound.", "°C": [200, 300, 400], "forward": {"rev-vdW-DF2_zero_point_change_to_the_top_eV": -0.13, "rev-vdW-DF2_prefactor_over_the_top_at_300_°C_per_s": "1.1e+13", "log10_rate_constant_per_s": {"rev-vdW-DF2": [10.8, 11.3, 11.6], "r²SCAN+rVV10": [10.8, 11.3, 11.6], "optB88-vdW": [10.5, 11.0, 11.4], "RPBE": [10.6, 11.1, 11.5], "range": [0.3, 0.3, 0.2], "range_without_RPBE": [0.3, 0.3, 0.2]}}, "backward": {"rev-vdW-DF2_zero_point_change_to_the_top_eV": -0.01, "rev-vdW-DF2_prefactor_over_the_top_at_300_°C_per_s": "8.4e+12", "log10_rate_constant_per_s": {"rev-vdW-DF2": [6.0, 7.3, 8.2], "r²SCAN+rVV10": [5.6, 6.9, 7.9], "optB88-vdW": [6.1, 7.3, 8.2], "RPBE": [6.2, 7.4, 8.3], "range": [0.6, 0.5, 0.4], "range_without_RPBE": [0.5, 0.4, 0.3]}}, "from_the_gas": {"about": "Of an ideal gas that is trapped at every collision, and then either leaves or takes this step, on 15 sites a nm².", "collisions_per_site_and_s_at_10_Pa": [11000.0, 9700.0, 9000.0], "log10_chance_per_collision": {"rev-vdW-DF2": [0.0, 0.0, 0.0], "r²SCAN+rVV10": [0.0, 0.0, 0.0], "optB88-vdW": [0.0, 0.0, 0.0], "RPBE": [-0.8, -1.5, -2.0], "range": [0.8, 1.5, 2.0], "range_without_RPBE": [0.0, 0.0, 0.0]}}}, "in_rev-vdW-DF2": {"apart": {"CH3NHCHCH2*": "C to 2 Ru; H to 1 Ru; C to 1 Ru; N to 1 Ru", "CH3NHCCH2*": "C to 1 Ru; C to 2 Ru; N to 1 Ru", "H*": "H to 3 Ru"}, "along_the_path": {"before": {"eV_against_the_top_on_the_structures_mesh": -0.27, "parting_C4–H5_Å": 1.11, "bonded": "C to 1 Ru (×2); N to 1 Ru"}, "top": {"eV_against_the_top_on_the_structures_mesh": 0.0, "parting_C4–H5_Å": 1.52, "bonded": "C to 1 Ru; C to 2 Ru; H to 1 Ru; N to 1 Ru"}, "after": {"eV_against_the_top_on_the_structures_mesh": -0.64, "parting_C4–H5_Å": 2.91, "bonded": "C to 1 Ru; C to 2 Ru; H to 3 Ru; N to 1 Ru"}}, "at_the_top": {"bonds_to_the_slab_Å": {"C1–Ru(s)": [2.21], "C4–Ru(s)": [2.08, 2.24], "H5–Ru(s)": [1.69], "N6–Ru(s)": [2.17]}, "own_bonds_Å": {"C1–C4": 1.43, "C4–N6": 1.45, "N6–C8": 1.47}, "bader_charge_e": -0.24, "bader_charges_e": {"C1": -0.14, "C4": 0.07, "N6": -0.99, "C8": 0.3}, "work_function_eV": {"clean": 5.3, "with_it": 4.2}, "d_band_centre_of_the_bonded_atoms_when_clean_eV": -1.46, "largest_move_of_a_slab_atom_Å": 0.13, "wavenumbers_cm-1": "826i 86 128 198 226 266 307 340 380 483 559 614 658 760 850 881 999 1062 1109 1114 1266 1376 1391 1414 1431 1440 1775 2923 2946 2998 3038 3064 3315", "structure_Å": "C1 0.00 0.00 2.18; H2 -1.06 0.27 2.32; H3 0.67 0.49 2.89; C4 0.29 -1.31 1.70; H5 -0.92 -2.23 1.80; N6 1.47 -2.03 2.11; H7 1.22 -3.00 2.36; C8 2.37 -1.45 3.12; H9 1.85 -1.30 4.08; H10 3.22 -2.13 3.25; H11 2.76 -0.49 2.75; Ru(s) 0.64 0.20 0.08; Ru(s) -0.74 -2.21 0.12; Ru(s) 2.03 -2.20 0.02"}}, "notes": ["No barrier was sought between the gas and its adsorbed state."], "run_times": ["a search for a fragment's poses with the learned potential PET-MAD (75 atoms): 182 s on 16 vCPUs (AMD EPYC).", "a search for a step's saddles with the learned potential PET-MAD (75 atoms): 335 s on 16 vCPUs (AMD EPYC).", "rev-vdW-DF2 search for a saddle and its ends in our DFT code, with the learned potential PET-MAD choosing the steps (75 atoms): 555 s on 16 vCPUs (AMD EPYC).", "rev-vdW-DF2 relaxation of a slab in our DFT code (64 atoms): 29 s on 16 vCPUs (AMD EPYC).", "rev-vdW-DF2 single point on a slab in our DFT code, with a search for lower electronic states, 3 runs (64 to 75 atoms): 18 to 319 s each on 16 vCPUs (AMD EPYC).", "r²SCAN+rVV10 single point on a slab in our DFT code, with a search for lower electronic states, 2 runs (64 to 75 atoms): 115 to 172 s each on 16 vCPUs (AMD EPYC).", "optB88-vdW single point on a slab in our DFT code, with a search for lower electronic states, 2 runs (64 to 75 atoms): 35 to 51 s each on 16 vCPUs (AMD EPYC).", "RPBE single point on a slab in our DFT code, with a search for lower electronic states, 2 runs (64 to 75 atoms): 31 to 36 s each on 16 vCPUs (AMD EPYC).", "searches for saddles and their ends with a learned potential, and not DFT (75 atoms): 24 s on one shared H100.", "rev-vdW-DF2 force constants of an adsorbate by finite differences in our DFT code, 2 runs (75 atoms): 402 to 580 s each on 16 vCPUs (AMD EPYC)."]}